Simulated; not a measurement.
{"formula": "Ag2CdZn3Ga2S8", "space_group": "P1", "property": "surface energy and band edges", "of": {"face": "(0 1 0)", "terminations": ["Zn2S, with S at 0.15 Å beneath it as cut", "CdZnS2, with GaS at 1.03 Å beneath it as cut"]}, "method": {"name": "r²SCAN on a slab, with HSE06 for the band edges that are marked so", "program": "dft", "known_error": "In our tests on ten faces, ionisation energies were on average 0.4 eV off in HSE06 and 0.8 in r²SCAN, and up to 1.1 and 1.7 too low (MgO), and seven faces' affinities 0.3 and 0.4 eV off on average, and up to 0.9 and 1.2; the surface energy is untested."}, "notes": ["The band edges are the crystal's own, and leave out the face's states in the gap, which either side may hold.", "The cut breaks 5.9 Zn–S (2.33 to 2.35 Å) and 2.0 Cd–S (2.53 Å) bonds per nm², for the two new faces together.", "The slab's two sides differ, so its energy and stress are their means, and any pair of numbers is in the order of the terminations.", "The slab is bare and stoichiometric. A learned potential (PET-OMat) chose its cut and starting positions, from which r²SCAN relaxed it, with its middle held. A reconstruction may have been missed.", "The remaining notes are on the crystal's structure and ground state.", "r²SCAN puts Cu's and Ag's filled d levels too high, so such a compound's gap is typically 0.6 to 1.1 eV too narrow, and can close."], "values": {"mean_surface_energy_J_per_m2": 0.42, "ionisation_energy_eV": [6.29, 6.2], "electron_affinity_eV": [4.29, 4.2], "ionisation_energy_hse06_eV": [6.74, 6.65], "electron_affinity_hse06_eV": [4.08, 3.98], "filled_surface_states_above_valence_top_eV": 0.29, "mean_tensile_surface_stress_averaged_over_directions_N_per_m": 0.2, "outer_atoms_move_out_from_slab_middle_A": [{"S": 0.11, "Zn": -0.61}, {"Zn": -0.62, "Cd": -0.53, "S": 0.09}]}, "structure": {"cell": {"a": 6.421, "b": 6.683, "c": 7.917, "alpha": 90.15, "beta": 90.03, "gamma": 89.86}, "sites": [["Ag", "1a", 0, 0, 0], ["Ag", "1a", 0.4882, 0.3203, 0.515], ["Cd", "1a", 0.9903, 0.4999, 0.2605], ["Zn", "1a", 0.4889, 0.8412, 0.2557], ["Zn", "1a", 0.4868, 0.833, 0.7584], ["Zn", "1a", 0.9888, 0.4995, 0.7581], ["Ga", "1a", 0.4896, 0.3445, 1.0032], ["Ga", "1a", 0.985, 0.9879, 0.5137], ["S", "1a", 0.3424, 0.9647, 0.5087], ["S", "1a", 0.3532, 0.5067, 0.775], ["S", "1a", 0.3851, 0.5047, 0.2431], ["S", "1a", 0.3915, 0.0129, 0.0058], ["S", "1a", 0.8438, 0.3524, 0.9934], ["S", "1a", 0.8523, 0.8547, 0.2726], ["S", "1a", 0.8528, 0.823, 0.7412], ["S", "1a", 0.8839, 0.3138, 0.5241]], "relaxed_in": "r²SCAN", "starting_structure": "a calculated one from the Materials Project", "slab": {"atoms": 48, "thickness_A": 20.0, "surface_cell": {"a": 6.42, "b": 7.92, "gamma": 90.0}}}, "ground_state": {"method": "r²SCAN", "program": "dft", "energy_above_hull_meV_per_atom": 8, "magnetic_order": "none"}, "notes_on_the_results": {"notes": ["Another cut of this face gives 0.5 J/m², as the mean of its two sides."]}, "run_times": {"this_property": ["The learned potential PET-OMat, first guess at the structure, which DFT may not use (16 atoms): 11 s on 4 vCPUs (AMD EPYC).", "The learned potential PET-OMat, screening and relaxations of candidate slabs, 3 runs (at most 128 atoms): from 60 s (1 face) to 6.3 min (18 faces) on 16 vCPUs, summing to 8.5 min.", "r²SCAN single point, 15 runs (cell with vacuum): from 21 s (32 atoms, 12 k-points) to 44 s (48 atoms, 12 k-points) on 16 vCPUs (AMD EPYC), summing to 7.9 min.", "r²SCAN single point, 8 runs: from 21 s (16 atoms, 40 k-points) to 38 s (32 atoms, 4 k-points, cell with vacuum) on 4 vCPUs (AMD EPYC), summing to 3.9 min.", "r²SCAN relaxation in a fixed cell, 10 runs (cell with vacuum): from 28 s (32 atoms, 9 k-points, 5 steps) to 55 s (48 atoms, 9 k-points, 5 steps) on 16 vCPUs (AMD EPYC), summing to 6.3 min.", "r²SCAN single point with band energies, 5 runs (48 atoms, cell with vacuum): from 68 s to 87 s (both of those: 12 k-points, bands at 20 k-points) on 16 vCPUs (AMD EPYC), summing to 6.4 min.", "r²SCAN single point with band energies, 2 runs (16 atoms, bands at 1 k-point): 16 s (24 k-points) and 21 s (36 k-points) on 4 vCPUs (AMD EPYC).", "HSE06 single point with band energies (16 atoms, 36 k-points, bands at 1 k-point): 66 s on 16 vCPUs (AMD EPYC).", "HSE06 single point, 5 runs (32 atoms, 4 k-points, cell with vacuum): 5.3 to 7.4 min each on 16 vCPUs (AMD EPYC), summing to 32 min.", "Together these used 17 vCPU-hours.", "These runs were for 5 cuts of its faces together."]}}